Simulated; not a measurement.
{"formula": "Ag2Zn3F8", "space_group": "C2/m", "property": "band gap under pressure", "method": {"name": "r²SCAN, from cells of slightly less and more volume with the shape and atoms relaxed, at 0 K", "program": "dft", "known_error": "In our tests of r²SCAN on nine mostly stiff crystals without moments, the gap's dE/d ln V was on average 1.0 eV from the measured one and its dE/dP 7 meV per GPa, though a soft crystal's error per GPa can be many times that."}, "notes": ["The remaining notes are on the crystal's structure and ground state.", "r²SCAN puts Cu's and Ag's filled d levels too high, so such a compound's gap is typically 1 to 2 eV too narrow, and can close."], "values": {"gap_slope_with_pressure_meV_per_GPa": -35.6, "gap_slope_with_log_volume_eV": 2.22, "least_direct_gap_slope_with_log_volume_eV": 2.22, "hydrostatic_bulk_modulus_GPa": 62.5}, "structure": {"cell": {"a": 10.942, "b": 6.244, "c": 5.277, "beta": 92.03}, "sites": [["Ag", "4i", 0.2786, 0, 0.9839], ["Zn", "2a", 0, 0, 0], ["Zn", "4h", 0, 0.2585, 0.5], ["F", "4i", 0.0974, 0, 0.6749], ["F", "4i", 0.3969, 0, 0.3633], ["F", "8j", 0.0988, 0.223, 0.1886]], "relaxed_in": "r²SCAN", "starting_structure": "a calculated one from the Alexandria database"}, "ground_state": {"method": "r²SCAN", "program": "dft", "energy_above_hull_meV_per_atom": 57, "band_gap_eV": 2.05, "magnetic_order": "none"}, "notes_on_the_results": {"notes": ["With 2% less and more volume (steps of 0.02 in ln V), and the shape and atoms relaxed, the pressure changes by +1.32 and −1.18 GPa, which is a bulk modulus of 62.5 GPa. Each 1% of volume changes a by 0.60%, b by 0.27% and c by 0.12%, and the angles too.", "The r²SCAN gap changes by −41 meV when squeezed and by +48 meV when stretched, so dE/d ln V is 2.22 eV and dE/dP is −35.6 meV per GPa.", "The gap stays direct, so the least direct gap has nearly the same slope."]}, "run_times": {"this_property": ["r²SCAN relaxation in a fixed cell, 9 runs (13 atoms, 216 k-points): from 7 s (3 steps) to 25 s (4 steps) on 16 vCPUs, summing to 2.7 min.", "r²SCAN single point with band energies, 3 runs (13 atoms, bands at 47 k-points): from 18 s (48 k-points) to 29 s (50 k-points) on 4 vCPUs (Intel Xeon), summing to 76 s.", "Together these used 49 vCPU-minutes."]}}